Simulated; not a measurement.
{"formula": "CuGaSeS", "space_group": "I2_12_12_1", "property": "point defect", "of": {"defect": "Se on S's site"}, "method": {"name": "r²SCAN supercell at one k-point, searched from several starting structures in PBEsol, corrected for its size, and set against HSE06's band edges", "program": "VASP 6.6.1, with our DFT code for the band edges and the permittivity, and pydefect 0.10.1 for the correction", "known_error": "This sort of defect wasn't checked systematically, but donors' levels deeper than 0.1 eV were 0.4 eV from measured ones on average, and anion vacancies' 0.6 eV; formation energies were 0.5 eV off for Schottky and Frenkel pairs, nearly all in halides, and a like calculation of neutral oxygen vacancies was 0.8 eV off."}, "notes": ["Charges from +2 to −2 were calculated, in a supercell of 48 atoms whose images lie 10.2 Å apart. There, at one mean-value k-point, away from Γ, VASP relaxed 15 defect structures with PBEsol, and then, with r²SCAN, the best at each charge that the defect held. A relaxation stops, often at its first step in the second functional, once it is predicted to gain under 4 meV more in the first or 8 meV in the second, and that gain is counted. One that runs out of steps may have up to 50 meV left. The size correction (after Kumagai and Oba) uses a static permittivity of 10.4 to 11.2 by axis.", "An electron that might trap itself beside it wasn't sought. Only the nearest neighbours are listed, so longer bonds may be left out.", "The remaining notes are on the crystal's structure and ground state.", "r²SCAN puts Cu's and Ag's filled d levels too high, so such a compound's gap is typically 0.6 to 1.1 eV too narrow, and can close."], "values": {"host_band_gap_eV": 1.74, "stable_charges": [0], "transition_levels": [], "formation_energy_with_fermi_level_at_valence_band_top_eV": {"0": 0.01}, "formation_energy_with_fermi_level_in_mid_gap_eV": 0.01, "growth_for_these_energies": {"favours_the_defect": "most", "chemical_potentials_from_elements_at_0_K_eV": {"Se": 0.0, "S": -0.28}, "in_equilibrium_with": ["the phases into which the crystal would decompose, in its place", "solid CuGaS₂ from the Materials Project", "solid CuGaSe₂ from the Materials Project"]}}, "structure": {"cell": {"a": 5.437, "b": 5.477, "c": 10.821}, "sites": [["Cu", "4c", 0, 0.25, 0.1101], ["Ga", "4c", 0, 0.25, 0.6216], ["Se", "4a", 0.7593, 0, 0.25], ["S", "4b", 0.25, 0.9949, 0]], "relaxed_in": "r²SCAN", "starting_structure": "a calculated one from the Materials Project"}, "ground_state": {"method": "r²SCAN", "program": "our DFT code", "energy_above_hull_meV_per_atom": 8, "magnetic_order": "none"}, "notes_on_the_results": {"notes": ["Aligned by the mean electrostatic potential, HSE06's valence-band top lies 0.64 eV below r²SCAN's, and its conduction-band bottom 0.19 eV above r²SCAN's, whose gap is 0.91 eV with the supercell's settings. Unless it is said below, a deep level stays put while those edges move, so its depth changes by that edge's shift.", "The defect is neutral at every Fermi level, with no level in the gap.", "At a charge of 0, it has 2 Cu at 2.40 Å and 2 Ga at 2.41 Å, where S had 2 Cu at 2.28 Å and 2 Ga at 2.32 Å.", "These energies put the crystal 8 meV per atom above its competing phases of other formulas, which is within the functional's error, so it is taken as level with them, which narrows the chemical potentials' range or fixes them."]}, "run_times": {"this_property": ["Our DFT code, r²SCAN single point (8 atoms, 72 k-points): 7 s on 4 vCPUs (Intel Xeon 6975P-C).", "Our DFT code, HSE06 single point with band energies (8 atoms, 5×5×5 k-mesh, bands at 1 k-point): 80 s on 16 vCPUs (AMD EPYC).", "Our DFT code, r²SCAN single point with band energies (8 atoms, 128 k-points, bands at 4 k-points): 19 s on 4 vCPUs (AMD EPYC).", "Our DFT code, r²SCAN DFPT Γ-point phonons, permittivity and Born charges with their ground state (8 atoms, 128 k-points, 10×10×10 k-mesh for the density and further k-points of its own for the field's response): 81 s on 16 vCPUs (AMD EPYC).", "pydefect, finite-size charge corrections, 12 runs: 2 to 5 s each on 4 vCPUs, summing to 35 s.", "Its runs, timed or not, include those on the perfect crystal, and any on an element, but not those behind its hull of competing phases."]}}